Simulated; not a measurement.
{"formula": "CsC2AsH6Se2", "space_group": "C2/c", "property": "phonon spectrum", "method": {"name": "harmonic phonons by finite displacements in r²SCAN", "program": "Our DFT code for the forces and phonopy 4.13 for the interpolation, with our own scripts for the force constants and sums", "known_error": "In our tests of r²SCAN, 11 of 136 crystals with a measured structure had an imaginary mode, and in 7 crystals whose lowest mode was at 20i to 73i cm⁻¹, VASP's lay within 9 cm⁻¹ of it."}, "notes": ["The LO–TO splitting is from Born charges and ε∞ found by perturbation theory in our DFT code with r²SCAN.", "The zone's boundary is listed only where a wave doubles the cell.", "A negative frequency is an imaginary one.", "Wavevectors q are in the reciprocal axes of the conventional cell.", "The remaining notes are on the crystal's structure and ground state.", "The gap in r²SCAN is typically 20 to 30% too narrow, by our tests."], "caution": "Some of these results are doubtful; see the notes after them.", "values": {"has_imaginary_modes": null, "highest_frequency_cm-1": 3133, "optical_frequencies_at_gamma_cm-1": [21, 31, 36, 40, 44, 45, 48, 48, 50, 56, 59, 61, 65, 68, 68, 115, 118, 154, 158, 164, 165, 181, 184, 190, 190, 199, 207, 240, 241, 282, 284, 324, 326, 587, 587, 606, 607, 821, 821, 841, 844, 880, 886, 926, 928, 1259, 1265, 1273, 1276, 1433, 1434, 1437, 1441, 1443, 1453, 1456, 1461, 3016, 3016, 3016, 3017, 3125, 3125, 3126, 3126, 3131, 3131, 3132, 3132], "frequencies_at_zone_boundary_cm-1": {"q = (1, 0, 0)": [-15, 23, 35, 35, 42, 43, 43, 51, 52, 54, 56, 58, 60, 63, 64, 64, 65, 80, 118, 121, 152, 157, 166, 168, 179, 180, 184, 193, 196, 207, 241, 243, 282, 282, 326, 328, 588, 588, 606, 607, 820, 825, 843, 845, 869, 874, 926, 932, 1261, 1263, 1272, 1275, 1432, 1435, 1436, 1442, 1446, 1451, 1456, 1458, 3016, 3016, 3017, 3017, 3125, 3125, 3125, 3125, 3130, 3131, 3133, 3133], "q = (0, 0, 1/2)": [15, 15, 18, 18, 30, 30, 41, 41, 44, 44, 54, 54, 60, 60, 66, 66, 68, 68, 117, 117, 155, 155, 166, 166, 185, 185, 187, 187, 204, 204, 240, 240, 283, 283, 327, 327, 587, 587, 607, 607, 821, 821, 843, 843, 883, 883, 928, 928, 1262, 1262, 1275, 1275, 1435, 1435, 1436, 1436, 1449, 1449, 1458, 1458, 3016, 3016, 3017, 3017, 3125, 3125, 3126, 3126, 3131, 3131, 3132, 3132], "q = (1/2, 1/2, 1/2)": [16, 22, 24, 29, 36, 38, 42, 45, 49, 51, 56, 56, 56, 62, 63, 65, 69, 72, 118, 119, 154, 155, 166, 167, 180, 183, 187, 189, 203, 203, 240, 242, 282, 283, 324, 333, 587, 588, 606, 607, 822, 823, 843, 843, 878, 881, 925, 931, 1260, 1264, 1273, 1276, 1434, 1435, 1436, 1436, 1450, 1452, 1455, 1458, 3016, 3016, 3016, 3017, 3125, 3125, 3125, 3125, 3131, 3131, 3132, 3133], "q = (1/2, 1/2, 0)": [19, 23, 23, 30, 32, 36, 44, 45, 51, 52, 54, 57, 57, 60, 64, 65, 66, 75, 118, 119, 153, 157, 166, 167, 179, 184, 187, 192, 198, 207, 240, 243, 283, 283, 327, 328, 587, 588, 606, 607, 820, 823, 841, 845, 877, 881, 927, 928, 1261, 1263, 1274, 1275, 1432, 1435, 1436, 1441, 1445, 1453, 1454, 1459, 3016, 3016, 3016, 3017, 3125, 3125, 3126, 3126, 3131, 3131, 3132, 3133], "q = (1, 0, 1/2)": [22, 22, 33, 33, 42, 42, 48, 48, 49, 49, 57, 57, 63, 63, 66, 66, 72, 72, 119, 119, 155, 155, 167, 167, 179, 179, 187, 187, 204, 204, 242, 242, 282, 282, 328, 328, 588, 588, 606, 606, 823, 823, 844, 844, 872, 872, 928, 928, 1262, 1262, 1273, 1273, 1434, 1434, 1437, 1437, 1452, 1452, 1454, 1454, 3016, 3016, 3017, 3017, 3125, 3125, 3125, 3125, 3131, 3131, 3133, 3133]}, "dispersion_cm-1": {"(ζ, 0, 0)": {"ζ = 0": [0, 0, 0, 21, 31, 36, 40, 44, 45, 48, 48, 51, 56, 59, 61, 68, 68, 77, 115, 118, 154, 158, 165, 166, 181, 184, 190, 190, 199, 207, 240, 241, 282, 284, 326, 331, 587, 587, 607, 608, 821, 821, 841, 844, 880, 888, 926, 928, 1259, 1265, 1273, 1276, 1433, 1434, 1437, 1441, 1443, 1453, 1456, 1461, 3016, 3016, 3017, 3017, 3125, 3125, 3125, 3126, 3131, 3131, 3132, 3132], "ζ = 1/2*": [14, 21, 25, 34, 37, 38, 41, 41, 52, 54, 56, 56, 58, 60, 63, 64, 70, 71, 116, 119, 153, 156, 166, 167, 179, 181, 190, 191, 199, 207, 241, 242, 282, 283, 328, 329, 587, 587, 606, 607, 820, 823, 841, 845, 876, 882, 927, 928, 1261, 1263, 1274, 1275, 1432, 1436, 1436, 1441, 1444, 1454, 1454, 1459, 3016, 3016, 3017, 3017, 3125, 3125, 3126, 3126, 3131, 3131, 3133, 3133], "ζ = 1": [-15, 23, 35, 35, 42, 43, 43, 51, 52, 54, 56, 58, 60, 63, 64, 64, 65, 80, 118, 121, 152, 157, 166, 168, 179, 180, 184, 193, 196, 207, 241, 243, 282, 282, 326, 328, 588, 588, 606, 607, 820, 825, 843, 845, 869, 874, 926, 932, 1261, 1263, 1272, 1275, 1432, 1435, 1436, 1442, 1446, 1451, 1456, 1458, 3016, 3016, 3017, 3017, 3125, 3125, 3125, 3125, 3130, 3131, 3133, 3133]}, "(0, ζ, 0)": {"ζ = 0": [0, 0, 0, 21, 31, 36, 40, 44, 47, 48, 48, 50, 56, 59, 65, 68, 68, 68, 115, 121, 154, 158, 164, 165, 181, 184, 190, 190, 199, 207, 240, 241, 284, 286, 324, 326, 587, 589, 606, 607, 821, 821, 841, 845, 880, 886, 926, 930, 1259, 1265, 1273, 1276, 1433, 1434, 1437, 1441, 1443, 1453, 1456, 1461, 3016, 3016, 3016, 3017, 3125, 3125, 3125, 3126, 3131, 3131, 3132, 3132], "ζ = 1/2*": [-11, 23, 28, 34, 34, 38, 38, 47, 49, 53, 55, 56, 58, 59, 64, 66, 67, 70, 118, 120, 153, 156, 164, 167, 178, 183, 184, 195, 198, 207, 240, 243, 283, 284, 325, 326, 587, 589, 606, 607, 820, 823, 842, 845, 875, 880, 926, 931, 1260, 1264, 1272, 1276, 1432, 1435, 1436, 1442, 1444, 1452, 1456, 1459, 3016, 3016, 3016, 3017, 3125, 3125, 3125, 3126, 3131, 3131, 3133, 3133], "ζ = 1": [-15, 23, 35, 35, 42, 43, 43, 51, 52, 54, 56, 58, 60, 63, 64, 64, 65, 80, 118, 121, 152, 157, 166, 168, 179, 180, 184, 193, 196, 207, 241, 243, 282, 282, 326, 328, 588, 588, 606, 607, 820, 825, 843, 845, 869, 874, 926, 932, 1261, 1263, 1272, 1275, 1432, 1435, 1436, 1442, 1446, 1451, 1456, 1458, 3016, 3016, 3017, 3017, 3125, 3125, 3125, 3125, 3130, 3131, 3133, 3133]}, "(0, 0, ζ)": {"ζ = 0": [0, 0, 0, 21, 31, 36, 40, 44, 45, 48, 48, 51, 56, 59, 61, 67, 68, 80, 115, 118, 154, 158, 165, 165, 181, 184, 190, 190, 199, 207, 240, 241, 282, 284, 326, 327, 587, 587, 607, 608, 821, 821, 841, 844, 880, 886, 926, 928, 1259, 1265, 1273, 1276, 1433, 1434, 1437, 1441, 1443, 1453, 1456, 1461, 3016, 3016, 3017, 3017, 3125, 3125, 3125, 3126, 3131, 3131, 3132, 3132], "ζ = 1/4*": [10, 10, 18, 20, 29, 33, 35, 43, 45, 48, 52, 53, 56, 59, 63, 67, 67, 76, 115, 118, 154, 157, 165, 166, 183, 185, 189, 189, 201, 206, 240, 241, 283, 284, 327, 327, 587, 587, 607, 608, 820, 821, 842, 844, 881, 885, 926, 928, 1260, 1264, 1274, 1276, 1433, 1435, 1436, 1438, 1446, 1452, 1456, 1460, 3015, 3016, 3017, 3017, 3125, 3125, 3126, 3126, 3131, 3131, 3132, 3132], "ζ = 1/2": [15, 15, 18, 18, 30, 30, 41, 41, 44, 44, 54, 54, 60, 60, 66, 66, 68, 68, 117, 117, 155, 155, 166, 166, 185, 185, 187, 187, 204, 204, 240, 240, 283, 283, 327, 327, 587, 587, 607, 607, 821, 821, 843, 843, 883, 883, 928, 928, 1262, 1262, 1275, 1275, 1435, 1435, 1436, 1436, 1449, 1449, 1458, 1458, 3016, 3016, 3017, 3017, 3125, 3125, 3126, 3126, 3131, 3131, 3132, 3132]}}, "density_of_states": {"bin_width_cm-1": 200, "percent_of_modes": [39, 10, 3, 3, 11, 0, 6, 11, 0, 0, 0, 0, 0, 0, 0, 17], "percent_imaginary": 0.2}, "mean_frequency_cm-1": null, "zero_point_energy_meV_per_atom": null, "vibrational_entropy_J_per_K_mol_atoms": null, "isochoric_heat_capacity_J_per_K_mol_atoms": null}, "structure": {"cell": {"a": 9.955, "b": 10.143, "c": 9.826, "beta": 116.33}, "sites": [["Cs", "4e", 0, 0.1084, 0.25], ["C", "8f", 0.1338, 0.4451, 0.9064], ["As", "4e", 0, 0.6729, 0.25], ["H", "8f", 0.0676, 0.4812, 0.4304], ["H", "8f", 0.1996, 0.3876, 1.0081], ["H", "8f", 0.2058, 0.4925, 0.8636], ["Se", "8f", 0.137, 0.2102, 0.6574]], "relaxed_in": "r²SCAN", "starting_structure": "a measured one from the Crystallography Open Database"}, "ground_state": {"method": "r²SCAN", "program": "our DFT code", "energy_above_hull_meV_per_atom": 70, "magnetic_order": "none"}, "notes_on_the_results": {"notes": ["The force constants are from frozen waves at 6 distinct wavevectors, on a superlattice that is at least 14 Å across. One more wave was calculated, where the interpolation was imaginary. 2 further waves were calculated apart, and the interpolation doesn't use them.", "It isn't settled whether any mode is imaginary. The lowest calculated mode is 15i cm⁻¹ at the zone-boundary point q = (1, 0, 0). That mode's stiffness is within the calculation's noise of zero. It has 32% of its kinetic energy on As, 26% on Se and 26% on C. H moves furthest.", "The optical frequencies at Γ are without the shift of the longitudinal modes, which takes none above the highest.", "The sums over the modes don't count as values, since they need every mode to be real, which is in doubt. With every imaginary mode, which is 0.2% of all, taken as a real one of the same size, the sums over the zone give a mean frequency of 939 cm⁻¹, a zero-point energy of 174.7 meV per atom, and at 298 K an entropy of 23.4 and a heat capacity of 13.6 J/(K·mol of atoms). The lowest gap in the spectrum runs from 80 to 115 cm⁻¹.", "The dispersion's lines are in the reciprocal axes of the conventional cell, and run from Γ up to the wave that doubles the primitive cell. A point with * is interpolated, which is least sure for the lowest branches, and can make a real mode imaginary. At ζ = 0 the longitudinal modes have their shift for that direction. Here the interpolation may well make the lowest modes too soft."]}, "run_times": {"this_property": ["Our DFT code, r²SCAN single point, 247 runs: from 9 s (24 atoms, 4×4×4 k-mesh) to 2.2 min (192 atoms, 9 k-points) on 16 vCPUs, summing to 2.3 h.", "Our DFT code, r²SCAN single point, 2 runs (24 atoms): 18 s (45 k-points) and 22 s (36 k-points) on 4 vCPUs (AMD EPYC).", "Our DFT code, r²SCAN DFPT permittivity and Born charges with their ground state (24 atoms, 32 k-points, further k-points of its own for the field's response): 34 s on 16 vCPUs (AMD EPYC).", "phonopy, phonon spectrum and thermal properties from given force constants (24 atoms): 9 s on 4 vCPUs (AMD EPYC).", "phonopy, phonon density of states from given force constants (24 atoms): 6 s on 4 vCPUs (AMD EPYC).", "phonopy, phonon dispersion from given force constants (24 atoms): 2 s on 4 vCPUs (AMD EPYC).", "Together these used 37 vCPU-hours."]}}